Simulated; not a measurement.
{"formula": "SrFeN3", "space_group": "Cmcm", "property": "refractive index and optical absorption", "method": {"name": "r²SCAN by independent particles, moved to HSE06's gap, without excitons, local fields, phonons or spin–orbit coupling", "program": "dft", "known_error": "We have no test on magnets, and in our tests on 54 other crystals with direct gaps over 1.2 eV, it missed the refractive index measured below the gap by 3% on average."}, "notes": ["HSE06 can open a false gap in a magnetic chalcogenide, pnictide or intermetallic compound of V, Cr, Fe, Co or Ni that is really a metal, or make a real gap far too wide: in one of our tests three times the measured one.", "The onsets share the error of HSE06's gap. In our tests on 44 magnetic insulators of 3d metals, HSE06 missed the measured gap, mostly an edge of absorption, by 0.7 eV on average, and was usually too wide.", "The remaining notes are on the crystal's structure and ground state.", "r²SCAN can choose the wrong magnetic order, or give one to a crystal that really has none."], "caution": "Some of these results are doubtful; see the notes after them.", "structure": {"cell": {"a": 4.071, "b": 11.979, "c": 5.662}, "sites": [["Sr", "4c", 0, 0.3828, 0.25], ["Fe", "4c", 0, 0.0933, 0.25], ["N", "4a", 0, 0, 0], ["N", "8g", 0.1509, 0.6917, 0.25]], "relaxed_in": "r²SCAN", "starting_structure": "a calculated one from the Alexandria database"}, "values": {"refractive_index_at_long_wavelengths": 3.12, "electronic_permittivity": 9.73, "refractive_index_at_589_nm": 4.1, "refractive_index_at_589_nm_by_polarisation": {"along a": 5.33, "along b": 3.57, "along c": 3.11}, "birefringence_at_long_wavelengths": 0.742, "birefringence_at_589_nm": 2.218, "abbe_number": null, "onset_of_direct_absorption_at_1_per_μm_eV": 1.71, "onset_above_band_gap_eV": 0.2, "onset_of_direct_absorption_at_10_per_μm_eV": 2.12, "direct_absorption_at_589_nm_per_μm": 9.4, "efficiency_of_an_ideal_solar_cell_0.5_μm_thick_by_direct_absorption_percent": 25.1}, "ground_state": {"method": "r²SCAN", "program": "dft", "energy_above_hull_meV_per_atom": 0, "magnetic_order": "antiferromagnetic"}, "notes_on_the_results": {"notes": ["Every transition is moved up by 1.23 eV, which makes the least direct gap 1.64 eV, as in HSE06. The band gap in HSE06 is 1.51 eV, and without phonons nothing is absorbed between the two.", "The transition across r²SCAN's least direct gap, at Γ, is forbidden or nearly so: its Kane energy 2|p|²/m is under 0.01 eV. The first transition at that point whose mean Kane energy is 1 eV or more lies 3.03 eV higher.", "Some polarisation reaches 1 per μm at 1.68 eV, and at 2.05 eV all of them do, a spread of 0.37 eV. By axis, it is first reached at 1.74 eV along a, 2.05 eV along b and 1.68 eV along c.", "Up to 9 eV, the mean ε₂, smoothed, has peaks of 17 at 2.6 eV, 12 at 3.8 eV, 11 at 4.6 eV and 3.3 at 8.4 eV.", "Light of 589 nm lies above the direct gap, so the index there is the real part of a complex one, which we haven't tested and which can change fast with the wavelength. The mean index rises by 0.4177 from 656 to 486 nm, for an Abbe number of 7.5, which doesn't count, since the crystal absorbs at or near those wavelengths.", "Sunlight (AM1.5G) offers 28.7 mA/cm² above the band gap of 1.51 eV, of which a film 500 nm thick on a mirror, with no reflection at its front, absorbs 22.6 by direct transitions. With only the radiative loss of a perfect absorber with that gap, a film's efficiency would be 25.1%. That is as uncertain as the absorption near the edge.", "The shift exceeds the gap that it corrects, so the strength of the absorption near the edge is uncertain. Where that absorption is strong, the index is uncertain too, even at long wavelengths. In a magnet one shift for all transitions is crude, and those within an ion's own shell, which colour many such crystals, are missing.", "The remaining notes are on the crystal's structure and ground state.", "Calculated moments can open a gap as narrow as this crystal's in one that is really a metal, as r²SCAN's do in TaSe₂, though a real gap may also be wider."]}, "run_times": {"this_property": ["HSE06 single point with band energies (10 atoms, 48 k-points, bands at 2 k-points, spin-polarised): 33 s on 16 vCPUs (AMD EPYC).", "r²SCAN single point with independent-particle optics, 2 runs (10 atoms, 320 k-points, spin-polarised): 1.9 min (1 k-point for the optics, 33 empty bands) and 17 min (51 empty bands) on 4 vCPUs (AMD EPYC).", "Together these used 85 vCPU-minutes."]}}